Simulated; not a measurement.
{"formula": "SrAuZnSn2", "space_group": "I-4m2", "property": "Bader charges", "method": {"name": "r²SCAN, with Bader's analysis of the density", "program": "our DFT code", "known_error": "In our tests on over 100 crystals, our DFT code's and VASP's mean charges of an element differed by 0.01 e in the median, and by about 0.3 e at most, in perchlorates, where our DFT code's match a calculation with all the electrons."}, "notes": ["A Bader charge is not an oxidation state: in a salt it's usually smaller, and in an alloy it also counts how the atoms share the space.", "Our own script averages the atoms' charges, and gives any maximum of the density on a bond between two like atoms of a non-metal or metalloid to those atoms.", "Electrons between the atoms, as in an electride, count as an atom's unless the density has a maximum there.", "The values leave out spin–orbit coupling.", "The remaining notes are on the crystal's structure and ground state.", "r²SCAN puts grey tin, the reference for Sn, about 0.1 eV per atom too far below white tin, the metal (against the real difference in Mehl et al., arXiv:2010.07168). So a metal's formation energy can be about 0.1 eV too high for each Sn atom, as our fit to measured intermetallics also finds, with a wide scatter. That changes its energy above the hull only where elemental Sn is a competing phase."], "structure": {"cell": {"a": 4.637, "c": 11.598}, "sites": [["Sr", "2a", 0, 0, 0], ["Au", "2c", 0, 0.5, 0.25], ["Zn", "2d", 0, 0.5, 0.75], ["Sn", "4e", 0, 0, 0.3771]], "relaxed_in": "r²SCAN", "starting_structure": "a calculated one from the Alexandria database"}, "values": {"mean_charges_e": {"Sr": 1.42, "Au": -0.94, "Zn": 0.07, "Sn": -0.27}, "mean_basin_volumes_Å3": {"Sr": 20.8, "Au": 28.1, "Zn": 18.7, "Sn": 28.6}}, "ground_state": {"method": "r²SCAN", "program": "our DFT code", "energy_above_hull_meV_per_atom": 42, "magnetic_order": "none"}, "run_times": {"this_property": ["Our DFT code, r²SCAN single point with Bader charges (5 atoms, 864 k-points): 25 s on 4 vCPUs (AMD EPYC)."]}}